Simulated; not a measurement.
{"formula": "CeCu4Al8", "space_group": "I4/mmm", "property": "magnetic moments under pressure", "method": {"name": "r²SCAN, from cells of slightly less and more volume with the shape and atoms relaxed, at 0 K", "program": "dft", "known_error": "In our tests of r²SCAN on three strongly magnetic metals, the net moment's fall with pressure was within 12% of the measured one in two of them, but three times too small in YFe₂, and in 29 crystals whose d ln m/d ln V was 1 or more, another meta-GGA found no magnetic order in half, and typically differed by a factor of two in the rest."}, "notes": ["The remaining notes are on the crystal's structure and ground state.", "r²SCAN leaves the 4f electron of trivalent Ce at the Fermi level, which can make an insulator a metal. A partly filled 4f shell has several states in r²SCAN, and a calculation can end in one that is up to 0.1 eV per atom above the lowest.", "r²SCAN can give a metal moments that are too large, or that the real one lacks, and can choose the wrong order."], "caution": "The crystal's structure or ground state is in some doubt; see the notes after the results.", "values": {"log_moment_slope_with_log_volume": 0.66, "hydrostatic_bulk_modulus_GPa": 109}, "structure": {"cell": {"a": 8.811, "c": 5.119}, "sites": [["Ce", "2a", 0, 0, 0], ["Cu", "8f", 0.25, 0.25, 0.25], ["Al", "8i", 0.3487, 0, 0], ["Al", "8j", 0.2785, 0.5, 0]], "relaxed_in": "r²SCAN", "starting_structure": "a calculated one from the Materials Project"}, "ground_state": {"method": "r²SCAN", "program": "dft", "energy_above_hull_meV_per_atom": 0, "magnetic_order": "antiferromagnetic", "kind_of_order_is_decided_in_this_method": false}, "notes_on_the_results": {"notes": ["With 2% less and more volume (steps of 0.02 in ln V), and the shape and atoms relaxed, in the same magnetic order, the pressure changes by +2.28 and −2.09 GPa, which is a bulk modulus of 109 GPa. Each 1% of volume changes a by 0.32% and c by 0.36%.", "The integral of the spin density's size, which is 0.09 μB per atom, changes by −1.39% when squeezed and by +1.27% when stretched, so d ln m/d ln V is 0.66.", "The remaining notes are on the crystal's structure and ground state.", "The magnetic order is undecided, since the lowest states are too close to rank with confidence."]}, "run_times": {"this_property": ["r²SCAN relaxation in a fixed cell, 6 runs (26 atoms, 240 k-points, spin-polarised): from 98 s (1 step) to 6.7 min (5 steps) on 16 vCPUs (AMD EPYC), summing to 18 min."]}}